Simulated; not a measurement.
{"formula": "CsP2IO8", "space_group": "C2/m", "property": "spin–orbit splittings at the band edges", "method": {"name": "r²SCAN with spin–orbit coupling", "program": "dft", "known_error": "In our tests on 11 semiconductors with no atom heavier than tellurium, r²SCAN's split-off energies were typically 5% under the measured ones (in Carrier and Wei, arXiv:cond-mat/0403409), while its gaps are usually too narrow, and its spin splittings have had only one test against measurement (Sakano et al., arXiv:1205.3005)."}, "notes": ["The bands, and so the gap, were made self-consistent with spin–orbit coupling, with no atom moved.", "The crystal has an inversion, which with time reversal keeps every level twofold, so no band's spins are split.", "Coordinates of k are in the reciprocal axes of the conventional cell.", "The remaining notes are on the crystal's structure and ground state.", "The gap in r²SCAN is typically 20 to 30% too narrow, by our tests.", "With spin–orbit coupling a gap in r²SCAN is usually too narrow, so it needn't be nearer the real one than the gap without."], "values": {"r²SCAN_gap_without_the_coupling_eV": 2.92, "r²SCAN_gap_with_the_coupling_eV": 2.66, "valence_top_at": "near k = (0, 0.38, 0.5)", "conduction_bottom_at": "zone-boundary point k = (0, 0, 0.5)", "valence_spin_splitting_meV": 0, "valence_spin_splitting_coefficient_α_eV_Å": 0, "conduction_spin_splitting_meV": 0, "conduction_spin_splitting_coefficient_α_eV_Å": 0}, "structure": {"cell": {"a": 8.324, "b": 5.35, "c": 8.983, "beta": 96.42}, "sites": [["Cs", "2a", 0, 0, 0], ["P", "4i", 0.3764, 0, 0.6886], ["I", "2c", 0, 0, 0.5], ["O", "4i", 0.2482, 0, 0.5469], ["O", "4i", 0.3151, 0, 0.8367], ["O", "8j", 0.0139, 0.2649, 0.33]], "relaxed_in": "r²SCAN", "starting_structure": "a calculated one from the Alexandria database"}, "ground_state": {"method": "r²SCAN", "program": "dft", "energy_above_hull_meV_per_atom": 29, "magnetic_order": "none"}, "notes_on_the_results": {"notes": ["Without the coupling, the conduction edge at the zone-boundary point k = (1, 0, −0.5) has three levels within 1.08 eV. With it, the second pair of levels there lies 1.09 eV higher than the first, and the third 1.53 eV higher. The closest fit to one threefold level has a split-off energy of 919 meV. That doesn't count as a value, since levels so far apart may be unrelated, and fit by chance.", "Without the coupling, the valence edge isn't a threefold level that lies clear of the other bands, so it gets no split-off energy."]}, "run_times": {"this_property": ["r²SCAN+SOC single point with band energies (12 atoms, 50 k-points, with a search for the band edges over many further k-points): 10 s on 16 vCPUs (AMD EPYC)."]}}